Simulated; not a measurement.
{"formula": "ScGeSbO6", "space_group": "P4_2nm", "property": "point defect", "of": {"defect": "Sb on Ge's site"}, "method": {"name": "r²SCAN supercell at one k-point, searched from several starting structures in PBEsol, relaxed in VASP, given its energies by single points in our DFT code, corrected for its size, and set against HSE06's band edges", "program": "VASP 6.6.1 for the supercells' structures, with our DFT code for their energies, our DFT code for the band edges and the permittivity, and pydefect 0.10.1 for the correction", "known_error": "This sort of defect wasn't checked systematically, but donors' levels deeper than 0.1 eV were 0.4 eV from measured ones on average, and anion vacancies' 0.6 eV; formation energies were 0.5 eV off for Schottky and Frenkel pairs, nearly all in halides, and a like calculation of neutral oxygen vacancies was 0.8 eV off. All those tests but the oxygen vacancies' had VASP's energies for the supercells, and not our DFT code's. The cells weren't relaxed again in our DFT code, which would usually change the energies only slightly."}, "notes": ["Charges from +1 to −1 were calculated, in a supercell of 90 atoms whose images lie 10.3 Å apart. There, at one mean-value k-point, away from Γ, VASP relaxed twelve defect structures with PBEsol, and then, with r²SCAN, the best at each charge that the defect held. A relaxation stops, often at its first step in the second functional, once it is predicted to gain under 4 meV more in the first or 8 meV in the second, and that gain is counted. One that runs out of steps may have up to 50 meV left. The size correction (after Kumagai and Oba) uses a static permittivity of 12.4 to 14.9 by axis.", "The remaining notes are on the crystal's structure and ground state.", "The gap in r²SCAN is typically 20 to 30% too narrow, by our tests."], "caution": "Some of these results are doubtful; see the notes after them.", "values": {"host_band_gap_eV": 3.79, "stable_charges": [1, 0], "further_charges_may_be_stable": true, "transition_levels": [{"charges": "+1/0", "above_valence_band_eV": null, "below_conduction_band_eV": null}], "formation_energy_with_fermi_level_at_valence_band_top_eV": {"+1": -2.6, "0": null, "-1": 5.0}, "formation_energy_with_fermi_level_in_mid_gap_eV": -0.7, "growth_for_these_energies": {"favours_the_defect": "most", "chemical_potentials_from_elements_at_0_K_eV": {"Sb": -2.3, "Ge": -3.25}, "in_equilibrium_with": ["the phases into which the crystal would decompose, in its place", "solid GeO₂ from the Materials Project", "solid SbO₂ from the Materials Project"]}, "opposite_growth": {"chemical_potentials_from_elements_at_0_K_eV": {"Sb": -2.8, "Ge": -3.25}, "in_equilibrium_with": ["the phases into which the crystal would decompose, in its place", "O₂ gas at 1000 K and 1 bar", "solid ScSbO₄ from OQMD", "solid Sc₂Ge₂O₇ from the Materials Project"], "adds_to_formation_energy_eV": 0.5}, "unpaired_electrons": {"+1": 0, "0": 1}}, "structure": {"cell": {"a": 4.631, "c": 9.16}, "sites": [["Sc", "2a", 0, 0, 0], ["Ge", "2a", 0, 0, 0.332], ["Sb", "2a", 0, 0, 0.6668], ["O", "4c", 0.184, 0.184, 0.4934], ["O", "4c", 0.1955, 0.1955, 0.1784], ["O", "4c", 0.2069, 0.2069, 0.8257]], "relaxed_in": "r²SCAN", "starting_structure": "a calculated one from the Alexandria database"}, "ground_state": {"method": "r²SCAN", "program": "our DFT code", "energy_above_hull_meV_per_atom": 48, "magnetic_order": "none"}, "notes_on_the_results": {"notes": ["Aligned by the mean electrostatic potential, HSE06's valence-band top lies 0.85 eV below r²SCAN's, and its conduction-band bottom 0.33 eV above r²SCAN's, whose gap is 2.61 eV with the supercell's settings. These values leave out spin–orbit coupling, which hardly changes the ground state's gap. Unless it is said below, a deep level stays put while those edges move, so its depth changes by that edge's shift.", "The formation energies and levels are from single points in our DFT code with r²SCAN, at the same k-point, on the structures that VASP relaxed: the perfect cell's and the defect's at charges of +1, 0 and −1, and also as the trapped electron distorts it. The elements' energies are our DFT code's too, as the chemical potentials are. The structures, the spins, the orbitals that decide which states count and the relaxation that follows a capture are VASP's. So are r²SCAN's own gap and band edges above.", "It isn't known whether the defect can turn negative.", "At a charge of +1, it has 6 O at 1.98 Å, where Ge had 6 O at 1.91 Å. At a charge of 0 the defect has the localised electron. 31% of its orbital is on one Sb, with 44% in all on six O nearby. The Sb's 6 bonds to O, of 1.98 Å, lengthen by between 0.07 and 0.11 Å.", "These energies put the crystal 36 meV per atom above its competing phases of other formulas, so it is taken as level with them, which narrows the chemical potentials' range or fixes them.", "The following capture's numbers are only for information, and aren't settled, since the energy of one of its two charges isn't. At a charge of 0 the defect can capture a hole from the valence-band top, which frees 3.50 eV. The atoms then move, by 1.4 amu^½ Å in mass-weighted distance, and give 1.11 eV to phonons, so the emission peaks at 2.38 eV. Of that relaxation, 0.32 eV is the correction for the cell's size, mostly for the ions' polarisation beyond it. The motion and its forces are only those within the cell. By the forces that set off that motion, the phonons' mean energy is 81 meV, and so the Huang–Rhys factor is 14. That makes the band 0.71 eV wide at half its height in the cold, and 0.74 eV at 300 K. The two states' parabolas cross 1.3 eV up, which is the classical barrier to capture without light. Any error in HSE06's gap passes into these energies.", "At a charge of 0 the electron is loosely trapped. In our tests such ones came out up to 1.1 eV deeper than in HSE06, so that charge's energy and levels aren't settled.", "These numbers aren't settled, and are only for information. With the Fermi level at the valence-band top, the formation energy came out at 0.90 eV at a charge of 0. A localised carrier's energy is from an orbital of the distorted cell without it, and moves with its band edge from r²SCAN to HSE06. Counted from the valence-band top, the runs put the level (+1/0) at 3.50 eV.", "O₂ is taken as no richer than at 1000 K and 1 bar, and all else is at 0 K. With the Fermi level less than 2.60 eV above the valence-band top its energy is below zero, so it would form until it had pushed the Fermi level back.", "Only the nearest neighbours are listed, so longer bonds may be left out. HSE06 often makes so wide a gap too narrow, by a few tenths of an eV or, in the widest, by over 2 eV, so levels may lie further from one edge or both than is given, and one just inside the true gap may be missed. The edges' error also passes into the formation energies of charged states, and of those with a shallow or localised carrier.", "The remaining notes are on the crystal's structure and ground state.", "The crystal lies 48 meV per atom above another structure of this formula, one from our own calculations in space group P321."]}, "run_times": {"this_property": ["Our DFT code, r²SCAN single point (18 atoms, 75 k-points): 6 s on 4 vCPUs (AMD EPYC).", "Our DFT code, HSE06 single point (18 atoms, 75 k-points): 30 s on 16 vCPUs (AMD EPYC).", "Our DFT code, r²SCAN single point with band energies (18 atoms, 128 k-points, bands at 4 k-points): 9 s on 4 vCPUs (AMD EPYC).", "Our DFT code, r²SCAN DFPT Γ-point phonons, permittivity and Born charges with their ground state (18 atoms, 64 k-points, further k-points of its own for the field's response): 41 s on 16 vCPUs (AMD EPYC).", "pydefect, finite-size charge corrections, 20 runs: 2 to 4 s each on 4 vCPUs, summing to 47 s.", "Our DFT code, r²SCAN single point, 5 runs (90 atoms, 1 k-point): from 23 s (charged cell) to 51 s (spin-polarised) on 4 vCPUs (Intel Xeon), summing to 2.5 min.", "Our DFT code, r²SCAN single point with band energies (18 atoms, 128 k-points, bands at 15 k-points): 29 s on 4 vCPUs (Intel Xeon).", "Its runs, timed or not, include those on the perfect crystal, and any on an element, but not those behind its hull of competing phases."]}}